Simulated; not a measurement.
{"formula": "V3Sb2S6", "space_group": "P6_3/mcm", "property": "relaxed structure and formation energy", "method": {"name": "r²SCAN", "program": "dft", "known_error": "On magnetic metals in our tests, it missed measured formation enthalpies by 0.08 eV per atom and volumes by 2% on average. Its competing phases and elements may have used any of our builds. Put on one zero, their energies agreed within 0.13 meV per atom in nine of ten, but about one magnetic run in fifty ended in another state."}, "notes": ["A learned potential took the relaxation's first steps, and DFT finished it. No distortion of lower symmetry was looked for, except any that an order of spins or orbitals brings, so the crystal may be unstable against one.", "The values with spin–orbit coupling rest on a further run, with no atom moved and the spins started along c. All the others leave it out.", "The hull is built from a list of measured and predicted phases of these elements, in the same method. Most of those were relaxed by a learned potential and then loosely by DFT, which in a few left the potential's cell as it was.", "In our tests the cohesive energies of 22 transition metals missed by 0.4 eV per atom on average, and a compound carries its elements' errors in proportion.", "The states at the Fermi level are averaged over about 0.1 eV.", "A label such as S1 counts that element's sites, in the structure's order.", "The formation energy is relative to bcc V, rhombohedral Sb and orthorhombic S₈.", "Our list of phases has no other structure of this formula, so none was compared.", "Without a U, r²SCAN can turn an insulating sulfide or selenide with moments into a metal, as r²SCAN did GaV₄S₈ in our tests, though most such metals had no gap in HSE06 either."], "caution": "Some of these results are doubtful; see the notes after them.", "structure": {"cell": {"a": 5.562, "c": 16.601}, "sites": [["Sb", "4d", "1/3", "2/3", 0], ["V", "6g", 0.3216, 0, 0.25], ["S", "4e", 0, 0, 0.1594], ["S", "8h", "1/3", "2/3", 0.1648]], "relaxed_in": "r²SCAN", "before_relaxation": {"source": "a guess, made by putting other elements into a known structure and scaling its cell", "space_group": "P6_3/mcm", "cell": {"a": 5.543, "c": 16.809}, "sites": [["Sb", "4d", "1/3", "2/3", 0], ["V", "6g", 0.3264, 0, 0.25], ["S", "4e", 0, 0, 0.1586], ["S", "8h", "1/3", "2/3", 0.162]]}}, "values": {"formation_energy_eV_per_atom": -0.851, "energy_above_hull_meV_per_atom": 72, "cohesive_energy_eV_per_atom": 4.2, "band_gap_eV": 0.0, "states_at_fermi_level_per_eV_per_atom": 0.25, "unenhanced_sommerfeld_coefficient_mJ_per_K2_per_mol_of_atoms": 0.59, "density_g_per_cm3": 4.4, "volume_Å3_per_atom": 20.21, "magnetic_order": "antiferromagnetic", "kind_of_order_is_decided_in_this_method": true, "net_moment_μB_per_formula_unit": 0.0, "formation_energy_with_spin_orbit_eV_per_atom": -0.851, "band_gap_with_spin_orbit_eV": 0.0, "states_at_fermi_level_with_spin_orbit_per_eV_per_atom": 0.25, "dimensions_of_bonding": 3, "is_polar": false, "nearest_neighbours_Å": {"V–S": 2.34, "Sb–S": 2.74}, "neighbours": {"Sb": "2 S at 2.74 Å (180° apart) and 3 Sb at 3.21 Å", "V": "6 S (2 at 2.34 and 4 at 2.36 Å) and 6 V (2 at 3.10 and 4 at 3.27 Å) [VS₆ trigonal prism]", "S1": "3 V at 2.34 Å", "S2": "3 V at 2.36 Å and 1 Sb at 2.74 Å"}, "lowest_mixture_of_other_formulas": [{"formula": "VSbS3", "space_group": "Pnma", "share_of_atoms": 0.545, "formation_energy_eV_per_atom": -0.779, "structure_is_by_analogy": true}, {"formula": "V3S4", "space_group": "C2/m", "share_of_atoms": 0.382, "formation_energy_eV_per_atom": -1.304, "structure_is_from": "the Materials Project"}, {"formula": "Sb", "share_of_atoms": 0.073}], "energy_above_that_mixture_meV_per_atom": 72}, "notes_on_the_results": {"notes": ["Through its 6 S, V shares edges with 6 V. That count leaves out Sb.", "DFT often gives a metal weak moments that the real one lacks, so this one's may not be real.", "In its magnetic order, a distortion shifts atoms by up to 0.03 Å, which is averaged out in the structure that is given. Before that averaging, 1/3 of V has 6 S (2 at 2.32 and 4 at 2.36 Å) and 2/3 has 6 S (2 at 2.34, 2 at 2.35 and 2 at 2.37 Å)."]}, "run_times": {"relaxation_and_ground_state": ["The learned potential PET-OMat, first guess at the structure, which DFT may not use (22 atoms): 8 s on 4 vCPUs (AMD EPYC).", "r²SCAN single point, 5 runs (22 atoms): from 15 s (147 k-points, light settings) to 44 s (32 k-points, spin-polarised) on 4 vCPUs (AMD EPYC), summing to 2.2 min.", "r²SCAN single point, 17 runs: from 8 s (22 atoms, 300 k-points) to 3.6 min (44 atoms, 72 k-points, spin-polarised, light settings) on 16 vCPUs (AMD EPYC), summing to 14 min.", "r²SCAN relaxation, 8 runs (spin-polarised): from 24 s (22 atoms, 147 k-points, 6 steps) to 1.8 min (22 atoms, 147 k-points, 7 steps) on 16 vCPUs (AMD EPYC), summing to 9.6 min.", "r²SCAN single point with band energies (44 atoms, 150 k-points, bands at 84 k-points, spin-polarised): 2.6 min on 16 vCPUs (AMD EPYC).", "r²SCAN single point with density of states (44 atoms, 30 k-points, 240-point k-mesh for the density of states, spin-polarised): 99 s on 16 vCPUs (AMD EPYC).", "r²SCAN+SOC single point with density of states (44 atoms, 30 k-points, 240-point k-mesh for the density of states): 5.2 min on 16 vCPUs (AMD EPYC).", "Together these used 9.1 vCPU-hours."]}}